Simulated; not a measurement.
{"formula": "MnIn2SbO8", "space_group": "Cmmm", "property": "orbital make-up of the electronic states", "method": {"name": "r²SCAN+U (U = 1.7 eV on Mn), with Löwdin's projections of the states", "program": "our DFT code", "known_error": "In our tests on eleven compounds of Cr to Ni, VASP's U, which acts on other orbitals than our DFT code's, gave the d states 1 to 9 points more of the valence edge, in one made the lowest empty state another band's, and moved the d states' centre up by up to 0.4 eV and the anion's p down by up to 0.6 in the five where those were compared, while another choice of orbitals often changes a share by 10 to 60% of itself."}, "notes": ["Our DFT code projects the states on free atoms' orbitals, made orthogonal by Löwdin's method, and our own script averages over energy, so counts and shares are approximate.", "A shell's centre is the mean energy of the middle 80% of its filled states, over all its element's atoms, and its marks are the means around their 10% and 90% points. Its count includes its share of the bonds, so a formally empty shell has one too.", "What a shell has below the lowest energy that is counted, as in the 2s bands of N, O and F, is left out, so its count can be short.", "Energies are from the Fermi level, and states are counted down to −12 eV, or −17 for In 5s and Sb 5s. A shell may have gaps between its marks, so its centre is a mean and needn't be a level. Weight in a distant band can pull a mark far out, and the centre too.", "The U lowers the filled states of the shell that it acts on and raises the empty ones, so these figures depend on its size.", "Densities of states are of both spins, and are converged to about 5%, except beside narrow peaks and in dips. Those at the Fermi level are averaged over about 0.1 eV, so beside a steep edge they take in its tail.", "The rest of the states lies in shells that aren't named, such as most elements' outer s, or in no orbital, as between the atoms. Most metals' empty p shells aren't projected on, so their neighbours' counts and shares take in part of that weight.", "These states are calculated without spin–orbit coupling, which would split In 5p and Sb 5p.", "The remaining notes are on the crystal's structure and ground state.", "r²SCAN+U can choose the wrong magnetic order, or give one to a crystal that really has none."], "caution": "The crystal's structure or ground state is in some doubt; see the notes after the results.", "structure": {"cell": {"a": 6.641, "b": 6.814, "c": 6.255}, "sites": [["Mn", "2a", 0, 0, 0], ["In", "4l", 0, 0.5, 0.2475], ["Sb", "2d", 0, 0, 0.5], ["O", "4g", 0.2786, 0, 0], ["O", "4h", 0.2922, 0, 0.5], ["O", "8n", 0, 0.1806, 0.2412]], "relaxed_in": "r²SCAN+U (U = 1.7 eV on Mn)", "starting_structure": "a calculated one from the Alexandria database"}, "values": {"filled_shells": {"Mn 3d": {"electrons_per_atom": 4.7, "centre_eV": -3.99, "lower_mark_eV": -5.5, "upper_mark_eV": -1.5}, "In 5s": {"electrons_per_atom": 0.5, "centre_eV": -5.04, "lower_mark_eV": -6.6, "upper_mark_eV": -2.6}, "In 5p": {"electrons_per_atom": 0.7, "centre_eV": -3.39, "lower_mark_eV": -5.6, "upper_mark_eV": -1.4}, "Sb 5s": {"electrons_per_atom": 0.7, "centre_eV": -7.86, "lower_mark_eV": -9.2, "upper_mark_eV": -6.1}, "Sb 5p": {"electrons_per_atom": 1.0, "centre_eV": -4.42, "lower_mark_eV": -5.8, "upper_mark_eV": -2.5}, "O 2p": {"electrons_per_atom": 4.9, "centre_eV": -2.37, "lower_mark_eV": -5.2, "upper_mark_eV": -0.5}}, "states_at_the_fermi_level_per_eV_per_atom": 0.17, "mean_states_per_eV_per_atom_in_ranges_from_the_fermi_level": {"−1.5 to 0 eV": 0.86, "−0.3 to 0 eV": 0.51, "0 to 0.3 eV": 0.26, "0 to 1.5 eV": 0.055}, "shares_at_the_fermi_level_percent": {"O 2p": 91, "Mn 3d": 6, "In 5p": 1, "the rest": 2}, "states_at_the_fermi_level_per_eV_per_atom_of_its_element": {"Mn 3d": 0.12, "In 5s": 0.0, "In 5p": 0.006, "Sb 5s": 0.001, "Sb 5p": 0.003, "O 2p": 0.24}}, "ground_state": {"method": "r²SCAN+U", "program": "our DFT code", "energy_above_hull_meV_per_atom": 147, "magnetic_order": "ferromagnetic", "kind_of_order_is_decided_in_this_method": false}, "notes_on_the_results": {"notes": ["Within 1.5 eV of the Fermi level the density of states, per eV and atom and averaged over about 0.1 eV, is highest (1.30) at −0.75 eV. It stays above half of that from −1.18 to −0.18 eV. Within 1.5 eV of the Fermi level it is lowest (0.000) at +1.10 eV.", "The remaining notes are on the crystal's structure and ground state.", "The magnetic order is undecided, since the lowest states are too close to rank with confidence.", "The electrons with a U may settle in several states, and this is the lowest that a search found in this cell.", "The crystal comes out as a metal with its U, which suits insulators: a U favours moments, and an order of charges or orbitals that would open a gap can be missed."]}, "run_times": {"this_property": ["Our DFT code, r²SCAN+U single point with density of states (12 atoms, 384 k-points, 2,156-point k-mesh for the density of states, spin-polarised): 46 s on 16 vCPUs (AMD EPYC)."]}}